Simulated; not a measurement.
{"reaction": "Cr(hfac)3 → Cr(hfac)2 + hfac", "what": "Loss of hfac from tris(hexafluoroacetylacetonato)chromium as a radical, in the gas", "ligands": {"hfac": "hexafluoroacetylacetonato"}, "about": "Each species is calculated as one uncharged molecule in vacuum, in its lowest form found, whatever its form in a real solid, liquid or vapour. Molecules are chosen to fill series, and some have never been made.", "series": ["Loss of hfac from M(hfac)3 as a radical, in the gas", "Loss of X from CrX3 as a radical, in the gas"], "method": {"program": "The DFT code, in Gaussian basis sets, with all electrons and scalar relativity (X2C).", "structures": "Shapes, conformers and spins were searched with the learned potential OrbMol-v2. The lowest few of each spin were then relaxed in PBE0-D3(BJ), which also gave the harmonic vibrations. That used x2c-TZVPPall on C and H, and the energies' basis on other atoms.", "energies": "Single points on those structures, each with a search for lower electronic states, in x2c-TZVPPall (quadruple zeta from K on) with added diffuse functions, and with no counterpoise correction. Open shells are unrestricted, and so is a singlet where that lowers it. Each species has the spin that is lowest in ωB97M-V, which is the main method. ωB97M(2) is a double hybrid. Its second-order term can fail badly for a partly filled d shell, above all in the first row.", "thermal_terms": "An ideal gas at 1 bar, of rigid rotors with PBE0-D3(BJ)'s unscaled harmonic vibrations. The entropy of modes under about 100 cm⁻¹ is damped by Grimme's formula. Only one conformer counts, so entropies and free energies of floppy molecules are rough. All the methods share these terms, and the spin–orbit shift.", "charges_and_bond_orders": "Intrinsic charges and spin populations come from the DFT code's own form of intrinsic atomic orbitals, and bond orders are Wiberg–Mayer indices in similar orbitals.", "spin_orbit_coupling": "Only degenerate radicals' first-order lowering is counted, from their PBE0 orbitals, or for a free atom from the DFT code's built-in PBE atom."}, "check_against_measurements": "This reaction counts as unchecked, as the check had too few cases like it. On 30 measured transition metals' bond enthalpies (nearly all to F, Cl or methyl, and none of them to Zr or Hf), ωB97M-V is off by a mean of 18 kJ/mol (4.8%), and passes the marks that were set beforehand.", "check_of_the_search": "Of 139 random reactions that were searched again, with 2.5 times the effort and other random starts, 0 of 263 species and 2 of 32 saddles came out over 4 kJ/mol lower. The largest fall in a barrier was 41 kJ/mol (13%). The reaction enthalpies moved by a mean of 0.1 kJ/mol (0.04%). That leaves out 1 whose repeat hadn't ended.", "products_less_reactants": {"enthalpy_at_298_K_kJ_per_mol": {"ωB97M-V": 329.4, "PBE0-D3(BJ)": 323.1, "r²SCAN-D4": 365.3, "ωB97M(2)": 347.9}, "agreement": "The 4 values agree on its sign. They span 42 kJ/mol, or 13% of ωB97M-V's.", "its_parts_kJ_per_mol": {"ωB97M-V electronic energy": 343.1, "spin–orbit shift": 0.0, "PBE0-D3(BJ) zero-point energy": -15.6, "heating to 298 K": 1.9}, "PBE0-D3(BJ)_entropy_at_298_K_J_per_mol_K": 239, "ωB97M-V_Gibbs_energy_at_1_bar_kJ_per_mol": {"298 K": 258, "500 K": 208, "700 K": 158}, "D3(BJ)_dispersion's_part_of_PBE0's_value_kJ_per_mol": 26.8}, "the_broken_bond_in_PBE0-D3(BJ)": {"ligand": "hfac", "binds": "by 2 of its 2 possible donor atoms", "distances_Å": {"Cr–O": [1.969, 1.97]}, "sum_of_those_bonds'_orders": 0.79, "ligand's_intrinsic_charge_e": -0.51, "ligand's_Bader_charge_e": -0.66, "electronic_energy_to_part_the_unrelaxed_fragments_kJ_per_mol": 468, "their_relaxation_afterwards_kJ_per_mol": {"the rest": -96, "the ligand": -35}}, "repeat_with_ωB97M-V's_structures": {"reaction": {"enthalpy_at_298_K_kJ_per_mol": {"ωB97M-V": 331.5, "PBE0-D3(BJ)": 321.0, "r²SCAN-D4": 369.9, "ωB97M(2)": 352.3}, "change_from_the_first_kJ_per_mol": {"ωB97M-V electronic energy": 0.1, "zero-point energy": 2.3}}}, "ceilings_on_the_rate": {"method": "A rough ceiling, as no path was searched: the equilibrium constant, times the rate at which the two products would rejoin if every collision of hard spheres 5 Å across did so, and at most kT/h. A barrier to rejoining, a change of spin or the need to line up makes the real rate lower, perhaps by powers of ten. It's the forward rate alone, in the high-pressure limit, so a small molecule at a reactor's pressure can be far slower, and a surface far faster. The rates aren't checked against measurements, and an error of 10 kJ/mol changes one 8-fold at 300 °C. The methods share their entropies, whose error can be tenfold too, and isn't in the spread.", "200 °C": {"log10_of_the_rate_per_s": {"ωB97M-V": -14.2, "PBE0-D3(BJ)": -13.5, "r²SCAN-D4": -18.1, "ωB97M(2)": -16.2}, "spread_across_methods_in_powers_of_ten": 4.7, "in_ωB97M-V": {"set_by": "the products' parting", "ΔH_kJ_per_mol": 329, "log10_of_the_prefactor_of_exp(−ΔH/RT)_per_s": 22.1}}, "300 °C": {"log10_of_the_rate_per_s": {"ωB97M-V": -7.8, "PBE0-D3(BJ)": -7.2, "r²SCAN-D4": -11.1, "ωB97M(2)": -9.5}, "spread_across_methods_in_powers_of_ten": 3.8, "in_ωB97M-V": {"set_by": "the products' parting", "ΔH_kJ_per_mol": 328, "log10_of_the_prefactor_of_exp(−ΔH/RT)_per_s": 22.1}}, "400 °C": {"log10_of_the_rate_per_s": {"ωB97M-V": -3.3, "PBE0-D3(BJ)": -2.9, "r²SCAN-D4": -6.1, "ωB97M(2)": -4.8}, "spread_across_methods_in_powers_of_ten": 3.3, "in_ωB97M-V": {"set_by": "the products' parting", "ΔH_kJ_per_mol": 327, "log10_of_the_prefactor_of_exp(−ΔH/RT)_per_s": 22.0}}}, "species": [{"species": "Cr(hfac)3", "name": "tris(hexafluoroacetylacetonato)chromium", "formula": "C15H3CrF18O6", "spin": "quartet", "⟨S²⟩_in_ωB97M-V": 3.766, "spins_tried": ["doublet", "quartet"], "starts_relaxed": {"by the learned potential": 38, "by DFT, until clearly higher": 4}, "in_PBE0-D3(BJ)": {"bonds_to_the_centre": [{"ligand": "hfac", "count": 3, "binds": "by 2 of its 2 possible donor atoms", "distances_Å": {"Cr–O": [1.969, 1.969]}, "sum_of_those_bonds'_orders": 0.79, "ligand's_intrinsic_charge_e": -0.51}], "angles_degrees": {"O–Cr–O": [89, 91, 180]}, "centre's_charge_e": {"intrinsic": 1.52, "Bader": 1.97}, "centre's_intrinsic_spin_population": 2.94, "dipole_moment_D": 0.01, "highest_filled_level_eV": -8.2, "orbital_gap_eV": 4.41, "zero_point_energy_kJ_per_mol": 538.9, "entropy_at_298_K_J_per_mol_K": 940, "strongest_harmonic_infrared_bands_[cm⁻¹,km/mol]": [[1208, 1136], [1245, 1596], [1279, 1523], [1516, 744], [1689, 1465]], "atoms_Å": "Cr 0.000 0.000 0.000; F 2.569 -4.244 1.829; C 1.623 -3.344 2.089; F 0.483 -3.992 2.312; F 1.962 -2.694 3.200; C 1.441 -2.344 0.937; O 0.562 -1.480 1.171; C 2.223 -2.472 -0.204; C 2.087 -1.581 -1.262; C 2.963 -1.759 -2.512; F 2.190 -1.940 -3.580; F 3.702 -0.672 -2.706; F 3.780 -2.806 -2.409; O 1.306 -0.602 -1.345; H 2.942 -3.270 -0.270; F -3.902 -1.652 -3.163; C -3.075 -1.996 -2.178; F -2.340 -3.025 -2.594; F -3.805 -2.393 -1.141; C -2.157 -0.837 -1.759; O -1.359 -1.149 -0.842; C -2.280 0.392 -2.396; C -1.464 1.459 -2.044; C -1.635 2.805 -2.764; F -2.604 2.769 -3.677; F -1.934 3.754 -1.879; F -0.502 3.142 -3.374; O -0.560 1.479 -1.173; H -3.017 0.518 -3.170; F -2.769 0.505 3.685; C -2.363 1.650 3.143; F -2.143 2.521 4.125; F -3.345 2.125 2.380; C -1.110 1.410 2.287; O -1.305 0.602 1.347; C 0.068 2.072 2.607; C 1.218 1.884 1.850; C 2.503 2.632 2.234; F 2.887 3.418 1.233; F 2.340 3.388 3.318; F 3.476 1.758 2.481; O 1.360 1.149 0.842; H 0.091 2.741 3.451"}}, {"species": "Cr(hfac)2", "name": "bis(hexafluoroacetylacetonato)chromium", "formula": "C10H2CrF12O4", "spin": "quintet", "⟨S²⟩_in_ωB97M-V": 6.009, "spins_tried": ["singlet", "triplet", "quintet"], "starts_relaxed": {"by the learned potential": 46, "by DFT, until clearly higher": 11}, "in_PBE0-D3(BJ)": {"bonds_to_the_centre": [{"ligand": "hfac", "count": 2, "binds": "by 2 of its 2 possible donor atoms", "distances_Å": {"Cr–O": [1.968, 1.968]}, "sum_of_those_bonds'_orders": 0.72, "ligand's_intrinsic_charge_e": -0.61}], "angles_degrees": {"O–Cr–O": [89, 91, 180]}, "centre's_charge_e": {"intrinsic": 1.22, "Bader": 1.52}, "centre's_intrinsic_spin_population": 3.92, "dipole_moment_D": 0.0, "highest_filled_level_eV": -7.3, "orbital_gap_eV": 3.86, "zero_point_energy_kJ_per_mol": 356.2, "entropy_at_298_K_J_per_mol_K": 718, "strongest_harmonic_infrared_bands_[cm⁻¹,km/mol]": [[1207, 976], [1241, 1069], [1281, 972], [1534, 539], [1681, 781]], "atoms_Å": "Cr 0.000 0.000 0.000; F 2.301 0.247 -4.762; C 2.189 0.830 -3.569; F 3.402 0.888 -3.022; F 1.755 2.075 -3.757; C 1.230 0.075 -2.637; O 1.111 0.608 -1.507; C 0.604 -1.077 -3.099; C -0.271 -1.786 -2.283; C -0.943 -3.054 -2.829; F -2.267 -2.910 -2.810; F -0.624 -4.101 -2.071; F -0.575 -3.323 -4.082; O -0.602 -1.515 -1.103; H 0.799 -1.425 -4.099; F 0.616 4.103 2.071; C 0.940 3.056 2.828; F 2.263 2.916 2.805; F 0.574 3.324 4.081; C 0.269 1.787 2.282; O 0.601 1.516 1.102; C -0.606 1.078 3.098; C -1.231 -0.075 2.636; C -2.191 -0.829 3.568; F -1.758 -2.074 3.756; F -3.404 -0.886 3.021; F -2.303 -0.246 4.761; O -1.111 -0.608 1.507; H -0.801 1.426 4.098"}}, {"species": "hfac", "name": "the neutral radical of the hexafluoroacetylacetonato ligand", "formula": "C5HF6O2", "smiles": "[O]C(=CC(=O)C(F)(F)F)C(F)(F)F", "spin": "doublet", "⟨S²⟩_in_ωB97M-V": 0.775}], "run_times": ["search over shapes, conformers and spins, with the learned potential OrbMol-v2, 3 runs (14 to 43 atoms): 67 to 615 s each on 4 vCPUs (AMD EPYC, Intel Xeon).", "PBE0-D3(BJ) relaxations and vibrations, in the DFT code (43 atoms): 4,628 s on 32 vCPUs (Intel Xeon).", "single points in four functionals, with PBE0's charges and bond orders, in the DFT code, 2 runs (43 atoms): 1,132 to 1,235 s each on 32 vCPUs (Intel Xeon).", "PBE0-D3(BJ) relaxations and vibrations, in the DFT code (29 atoms): 12,469 s on 16 vCPUs (AMD EPYC).", "single points in four functionals, with PBE0's charges and bond orders, in the DFT code, 2 runs (29 atoms): 753 to 825 s each on 16 vCPUs (AMD EPYC).", "PBE0-D3(BJ) relaxations and vibrations, in the DFT code (14 atoms): 222 s on 8 vCPUs (AMD EPYC).", "single points in four functionals, with PBE0's charges and bond orders, in the DFT code, 2 runs (14 atoms): 73 to 311 s each on 8 vCPUs (AMD EPYC, Intel Xeon).", "PBE0-D3(BJ) single points of the two unrelaxed fragments, in the DFT code (29 atoms): 80 s on 16 vCPUs (AMD EPYC).", "ωB97M-V relaxation and vibrations, in the DFT code, 2 runs (29 to 43 atoms): 1,075 to 2,420 s each on 32 vCPUs (AMD EPYC, Intel Xeon).", "ωB97M-V relaxation and vibrations, in the DFT code (14 atoms): 172 s on 16 vCPUs (AMD EPYC)."]}